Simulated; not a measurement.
{"formula": "Mg2MnMoO6", "space_group": "P1", "property": "orbital make-up of the electronic states", "method": {"name": "r²SCAN+U (U = 1.7 eV on Mn and 2.7 eV on Mo), with Löwdin's projections of the states", "program": "our DFT code", "known_error": "In our tests on eleven compounds of Cr to Ni, VASP's U, which acts on other orbitals than our DFT code's, gave the d states 1 to 9 points more of the valence edge, in one made the lowest empty state another band's, and moved the d states' centre up by up to 0.4 eV and the anion's p down by up to 0.6 in the five where those were compared, while another choice of orbitals often changes a share by 10 to 60% of itself."}, "notes": ["Our DFT code projects the states on free atoms' orbitals, made orthogonal by Löwdin's method, and our own script averages over energy, so counts and shares are approximate.", "A shell's centre is the mean energy of the middle 80% of its filled states, over all its element's atoms, and its marks are the means around their 10% and 90% points. Its count includes its share of the bonds, so a formally empty shell has one too.", "What a shell has below the lowest energy that is counted, as in the 2s bands of N, O and F, is left out, so its count can be short.", "Energies are from the valence-band top, and states are counted down to −12 eV. A shell may have gaps between its marks, so its centre is a mean and needn't be a level. Weight in a distant band can pull a mark far out, and the centre too.", "The U lowers the filled states of the shell that it acts on and raises the empty ones, so these figures depend on its size.", "The shares of the highest filled and the lowest empty state are means over any states that are degenerate with them. Those within 0.3 eV can differ, since a flatter band nearby can outweigh that state.", "The rest of the states lies in shells that aren't named, such as most elements' outer s, or in no orbital, as between the atoms. Most metals' empty p shells aren't projected on, so their neighbours' counts and shares take in part of that weight.", "The remaining notes are on the crystal's structure and ground state.", "The gap in r²SCAN+U may be too narrow, but a U on Mo or W can also open a gap in a crystal that is really a metal.", "r²SCAN+U can choose the wrong magnetic order, or give one to a crystal that really has none."], "caution": "The crystal's structure or ground state is in some doubt; see the notes after the results.", "structure": {"cell": {"a": 5.067, "b": 5.109, "c": 5.426, "alpha": 117.69, "beta": 90.26, "gamma": 118.12}, "sites": [["Mg", "1a", 0, 0, 0], ["Mg", "1a", 0.4868, 0.0056, 0.5094], ["Mn", "1a", 0.2034, 0.4277, 0.633], ["Mo", "1a", 0.6992, 0.4152, 0.1282], ["O", "1a", 0.0787, 0.5165, 0.3435], ["O", "1a", 0.3003, 0.237, 0.8261], ["O", "1a", 0.4054, 0.2361, 0.3294], ["O", "1a", 0.6033, 0.949, 0.8453], ["O", "1a", 0.7729, 0.8578, 0.2989], ["O", "1a", 0.915, 0.5133, 0.8272]], "relaxed_in": "r²SCAN+U (U = 1.7 eV on Mn and 2.7 eV on Mo)", "starting_structure": "a calculated one from the Alexandria database"}, "values": {"filled_shells": {"Mn 3d": {"electrons_per_atom": 4.9, "centre_eV": -4.19, "lower_mark_eV": -6.4, "upper_mark_eV": -1.6}, "Mo 4d": {"electrons_per_atom": 3.5, "centre_eV": -5.19, "lower_mark_eV": -6.9, "upper_mark_eV": -1.0}, "O 2p": {"electrons_per_atom": 5.1, "centre_eV": -4.02, "lower_mark_eV": -6.4, "upper_mark_eV": -2.2}}, "shares_within_0.3_eV_of_the_valence_band_top_percent": {"O 2p": 47, "Mo 4d": 41, "Mn 3d": 7, "the rest": 6}, "shares_within_0.3_eV_of_the_conduction_band_bottom_percent": {"O 2p": 37, "Mn 3d": 34, "Mo 4d": 23, "the rest": 6}, "shares_of_the_highest_filled_state_percent": {"O 2p": 50, "Mo 4d": 38, "Mn 3d": 8, "the rest": 4}, "shares_of_the_lowest_empty_state_percent": {"Mn 3d": 35, "O 2p": 34, "Mo 4d": 24, "the rest": 7}, "other_spins_edge_below_the_valence_band_top_eV": 2.0, "other_spins_edge_above_the_conduction_band_bottom_eV": 1.2, "top_and_bottom_have_opposite_spins": false}, "ground_state": {"method": "r²SCAN+U", "program": "our DFT code", "energy_above_hull_meV_per_atom": 50, "magnetic_order": "ferromagnetic"}, "notes_on_the_results": {"notes": ["The remaining notes are on the crystal's structure and ground state.", "The electrons with a U may settle in several states, and this is the lowest that a search found in this cell."]}, "run_times": {"this_property": ["Our DFT code, r²SCAN+U single point with density of states (10 atoms, 392 k-points, 2,340-point k-mesh for the density of states, spin-polarised): 2.6 min on 16 vCPUs (AMD EPYC)."]}}